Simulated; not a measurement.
{"formula": "Ca6GaAl", "space_group": "I4/mmm", "property": "electric field gradients and quadrupole couplings", "method": {"name": "r²SCAN", "program": "dft", "known_error": "In our tests on 74 crystals, 83 quadrupole couplings of various elements lay typically 10% from the measured ones, and within 25% four times in five, though small ones can be far off."}, "notes": ["The gradients are for atoms at rest. Vzz is the tensor's principal value of largest size. A coupling is the size of eQVzz/h, for the isotope's tabulated quadrupole moment Q (Stone, IAEA, INDC(NDS)-0833, 2021). A site's number counts its element's sites in the structure's order."], "caution": "Some of these results are doubtful; see the notes after them.", "structure": {"cell": {"a": 5.314, "c": 19.109}, "sites": [["Ca", "4e", 0, 0, 0.251], ["Ca", "8g", 0, 0.5, 0.0933], ["Ga", "2a", 0, 0, 0], ["Al", "2b", 0, 0, 0.5]], "relaxed_in": "r²SCAN", "starting_structure": "a calculated one from the Alexandria database"}, "values": {"sites": {"Ca1": {"Vzz_1e21_V_per_m2": 0.04, "asymmetry": 0.0, "isotope": "43Ca", "quadrupole_coupling_size_MHz": 0.041, "highest_NQR_line_MHz": 0.009}, "Ca2": {"Vzz_1e21_V_per_m2": -0.16, "asymmetry": 0.8, "isotope": "43Ca", "quadrupole_coupling_size_MHz": 0.156, "highest_NQR_line_MHz": 0.031}, "Ga": {"Vzz_1e21_V_per_m2": -1.86, "asymmetry": 0.0, "isotope": "69Ga", "quadrupole_coupling_size_MHz": 7.67, "highest_NQR_line_MHz": 3.84}, "Al": {"Vzz_1e21_V_per_m2": -0.61, "asymmetry": 0.0, "Vzz_axis": "along c", "isotope": "27Al", "quadrupole_coupling_size_MHz": 2.17, "highest_NQR_line_MHz": 0.652}}}, "ground_state": {"method": "r²SCAN", "program": "dft", "energy_above_hull_meV_per_atom": 66, "magnetic_order": "none"}, "notes_on_the_results": {"notes": ["By Löwdin's projections, Al's p orbital along the axis of Vzz holds 0.99 electrons, and the two across it 0.79 each on average. These counts move charge from anions to cations, so they compare only between sites with like neighbours, and to about 0.03 electron. In our tests such counts followed large changes of a gradient, but not always those of about 10%.", "At Ca1, Ca2 and Ga, a coarser mesh of k-points may change the gradient by up to a quarter, or by 0.04 × 10²¹ V/m² where it is small.", "Where the asymmetry is near 1, Vzz's sign and axis say little."]}, "run_times": {"this_property": ["r²SCAN single point with electric field gradients (8 atoms, 1,728 k-points): 10 s on 16 vCPUs (AMD EPYC).", "r²SCAN single point with electric field gradients (8 atoms, 800 k-points): 17 s on 4 vCPUs (AMD EPYC).", "r²SCAN single point (8 atoms, 392 k-points): 16 s on 4 vCPUs (AMD EPYC).", "Together these used 4.9 vCPU-minutes."]}}